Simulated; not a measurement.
{"formula": "BaMg4Ag4", "space_group": "I4/m", "property": "optical response and colour of a metal", "method": {"name": "r²SCAN", "program": "dft", "known_error": "In our tests on 21 metals, its reflectance near 633 nm missed the measured one by 4 percentage points in the median, but by 19 to 28 in copper, TiN and AuAl₂, and in an earlier test by 38 in VN."}, "notes": ["The spectrum is that of independent particles, without local fields or spin–orbit coupling. The free electrons' damping isn't calculated, but taken as 0.1 eV. The transitions between bands are smeared by 0.1 eV, and their lifetimes, which would smooth peaks and dips, are left out.", "A reflectance is a flat surface's at normal incidence, and the colour is that of its mirror reflection in daylight. They and ε are means over polarisations. The film is free-standing and has that mean ε, and the sunlight is AM1.5G. The sphere is far smaller than the wavelength, and a value for a range is a mean over photon energy.", "r²SCAN puts the filled d bands of Ag too high, so any transitions from them begin too low, in a true metal by some tenths of an eV.", "The lowest plasmon is taken as the first energy at which ε₁ rises through zero with an ε₂ under 2, or under 5 if that zero is sharp. The strongest peak of energy loss can lie far higher."], "structure": {"cell": {"a": 9.552, "c": 4.937}, "sites": [["Ba", "2a", 0, 0, 0], ["Mg", "8h", 0.1162, 0.4015, 0], ["Ag", "8h", 0.2012, 0.6837, 0]], "relaxed_in": "r²SCAN", "starting_structure": "a calculated one from the Alexandria database"}, "values": {"unscreened_plasma_energy_of_free_electrons_eV": 5.02, "least_unscreened_plasma_energy_over_polarisations_eV": 4.53, "polarisation_of_plasmon_and_onset": "along c", "lowest_plasmon_eV": 7.92, "interband_onset_eV": null, "reflectance_percent": {"450 nm": 67, "550 nm": 70, "633 nm": 71, "650 nm": 72}, "permittivity_at_633_nm": {"ε1": -11, "ε2": 8.5}, "interband_ε2": {"0.5 eV": 90, "0.75 eV": 39, "1 eV": 33, "1.25 eV": 22, "1.5 eV": 13, "2 eV": 8.4, "3 eV": 4.6, "5 eV": 2.6}, "plasmonic_quality_−ε1/ε2_at_633_nm": 1.2, "colour_CIELAB": {"L*": 87, "a*": 0, "b*": 2, "C*": 2}, "sunlight_absorbed_by_an_opaque_piece_percent": 25, "daylight_through_a_10_nm_film_percent": 40, "width_of_hyperbolic_range_eV": 0.0, "absorption_of_a_small_sphere_in_water_um2_per_um3": {"400 to 700 nm": 28, "700 to 1350 nm": 3.8}, "mean_interband_ε2_from_800_to_2500_nm": 34}, "ground_state": {"method": "r²SCAN", "program": "dft", "energy_above_hull_meV_per_atom": 80, "magnetic_order": "none"}, "notes_on_the_results": {"notes": ["The free electrons' plasma energy is 5.02 eV (4.5 across c and 5.9 along c). The plasmon is given for light polarised along c, where the crystal conducts best. With the transitions between bands, the lowest plasmon lies at 7.92 eV, where that polarisation's ε₁ rises through zero and ε₂, with the free electrons' part, is 0.70. By axis, the lowest plasmons are: none under 8 eV across c and 7.92 eV along c.", "For light polarised along c, the ε₂ of the transitions between bands is already over 1 at 0.3 eV, the lowest energy that is looked at, so no onset is given. A clear window, in which it stays under 1 just above the plasmon, is looked for only where the plasmon lies under 5 eV.", "At 633 nm, by axis, ε is −7.8 + 10i across c and −16 + 4.8i along c. Depending on the polarisation, it reflects 63% across c and 88% along c, a contrast of 25 points.", "The absorption of a small sphere of it in water has no strong, clear peak between 0.5 and 5 eV, but rises to 130 μm² per μm³ by 5 eV. The sphere's plasmon needs ε₁ near −3.5 and a small ε₂.", "From 7.93 eV to 8 eV, the highest that is looked at, ε₁ is negative for one polarisation and positive for another. But to count as hyperbolic it has to be larger in size than ε₂ in both, and no such range is 0.05 eV wide. Within that stretch it comes nearest at 7.99 eV, where ε is −0.10 + 0.80i across c and 0.07 + 0.71i along c."]}, "run_times": {"this_property": ["r²SCAN single point with independent-particle optics (9 atoms, 320 k-points, 80-point k-mesh for the optics, 132 bands, k·p interpolation between the k-points): 95 s on 4 vCPUs (Intel Xeon)."]}}